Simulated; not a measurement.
{"formula": "CaMg2Pd2Ge2", "space_group": "R-3m", "property": "Bader charges", "method": {"name": "r²SCAN, with Bader's analysis of the density", "program": "our DFT code", "known_error": "In our tests on over 100 crystals, our DFT code's and VASP's mean charges of an element differed by 0.01 e in the median, and by about 0.3 e at most, in perchlorates, where our DFT code's match a calculation with all the electrons."}, "notes": ["A Bader charge is not an oxidation state: in a salt it's usually smaller, and in an alloy it also counts how the atoms share the space.", "Our own script averages the atoms' charges, and gives any maximum of the density on a bond between two like atoms of a non-metal or metalloid to those atoms.", "Electrons between the atoms, as in an electride, count as an atom's unless the density has a maximum there."], "values": {"mean_charges_e": {"Ca": 1.45, "Mg": 1.55, "Pd": -1.19, "Ge": -1.08}, "mean_basin_volumes_Å3": {"Ca": 14.7, "Mg": 6.4, "Pd": 26.3, "Ge": 27.8}}, "structure": {"cell": {"a": 4.326, "c": 25.115}, "sites": [["Ca", "3a", 0, 0, 0], ["Mg", "6c", 0, 0, 0.1359], ["Pd", "6c", 0, 0, 0.426], ["Ge", "6c", 0, 0, 0.2531]], "relaxed_in": "r²SCAN", "starting_structure": "a calculated one from the Alexandria database"}, "ground_state": {"method": "r²SCAN", "program": "our DFT code", "energy_above_hull_meV_per_atom": 75, "magnetic_order": "none"}, "run_times": {"this_property": ["Our DFT code, r²SCAN single point with Bader charges (7 atoms, 722 k-points, spin-polarised): 71 s on 4 vCPUs (AMD EPYC)."]}}